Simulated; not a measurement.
{"formula": "Ca7H12Cl2", "space_group": "P-6", "property": "Bader charges", "method": {"name": "r²SCAN, with Bader's analysis of the density", "program": "our DFT code", "known_error": "In our tests on over 100 crystals, our DFT code's and VASP's mean charges of an element differed by 0.01 e in the median, and by about 0.3 e at most, in perchlorates, where our DFT code's match a calculation with all the electrons."}, "notes": ["A Bader charge is not an oxidation state: in a salt it's usually smaller, and in an alloy it also counts how the atoms share the space.", "Our own script averages the atoms' charges, and gives any maximum of the density on a bond between two like atoms of a non-metal or metalloid to those atoms.", "The remaining notes are on the crystal's structure and ground state.", "The gap in r²SCAN is typically 20 to 30% too narrow, by our tests."], "structure": {"cell": {"a": 9.296, "c": 3.664}, "sites": [["Ca", "1a", 0, 0, 0], ["Ca", "3j", 0.4112, 0.1054, 0], ["Ca", "3k", 0.1149, 0.7181, 0.5], ["H", "3j", 0.1174, 0.2752, 0], ["H", "3j", 0.4232, 0.3647, 0], ["H", "3k", 0.0476, 0.4386, 0.5], ["H", "3k", 0.2152, 0.1144, 0.5], ["Cl", "1c", "1/3", "2/3", 0], ["Cl", "1f", "2/3", "1/3", 0.5]], "relaxed_in": "r²SCAN", "starting_structure": "a calculated one from the Materials Project"}, "values": {"mean_charges_e": {"Ca": 1.5, "H": -0.73, "Cl": -0.85}, "mean_basin_volumes_Å3": {"Ca": 13.1, "H": 10.9, "Cl": 25.9}}, "ground_state": {"method": "r²SCAN", "program": "our DFT code", "energy_above_hull_meV_per_atom": 0, "magnetic_order": "none"}, "run_times": {"this_property": ["Our DFT code, r²SCAN single point with Bader charges (21 atoms, 160 k-points): 18 s on 4 vCPUs (AMD EPYC)."]}}